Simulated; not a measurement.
{"formula": "Mg3Se2S", "space_group": "Cc", "property": "band gap", "method": {"name": "HSE06, without phonons or spin–orbit coupling, but for the values that name the coupling", "program": "dft", "known_error": "In our tests on 150 semiconductors to which it gave 1 to 4 eV, HSE06 missed the measured gap by 0.3 eV on average, and was up to about 1 eV too narrow in ionic ones."}, "notes": ["In our tests on 16 gaps under 4 eV, HSE06 with the coupling was 0.2 eV narrower than measured on average, and it can be 1 eV narrower in an ionic crystal."], "structure": {"cell": {"a": 7.143, "b": 12.378, "c": 7.138, "beta": 109.41}, "sites": [["Mg", "4a", 0, 0.0774, 0], ["Mg", "4a", 0.0032, 0.2436, 0.5133], ["Mg", "4a", 0.0177, 0.4162, 0.0137], ["Se", "4a", 0.3811, 0.0838, 0.1337], ["Se", "4a", 0.3824, 0.2525, 0.6336], ["S", "4a", 0.3819, 0.4186, 0.1342]], "relaxed_in": "r²SCAN+rVV10", "starting_structure": "a calculated one from the Alexandria database"}, "values": {"band_gap_eV": 3.85, "gap_type": "direct", "valence_top_at": "Γ", "conduction_bottom_at": "Γ", "least_direct_gap_eV": 3.85, "band_gap_with_spin_orbit_eV": 3.76}, "ground_state": {"method": "r²SCAN+rVV10", "program": "dft", "energy_above_hull_meV_per_atom": 39, "band_gap_eV": 3.48, "magnetic_order": "none"}, "notes_on_the_results": {"notes": ["The gap with spin–orbit coupling is HSE06's, less the 0.09 eV that the coupling takes from the gap in r²SCAN on this structure."]}, "run_times": {"this_property": ["HSE06 single point with band energies (12 atoms, 3×3×3 k-mesh, bands at 3 k-points): 38 s on 16 vCPUs (AMD EPYC).", "r²SCAN single point, 2 runs (12 atoms): 12 s (36 k-points) and 19 s (135 k-points) on 4 vCPUs.", "r²SCAN single point with band energies (12 atoms, 36 k-points, bands at 78 k-points): 13 s on 16 vCPUs (AMD EPYC).", "r²SCAN single point with band energies (12 atoms, 36 k-points, bands at 13 k-points): 13 s on 4 vCPUs (AMD EPYC).", "r²SCAN+SOC single point with band energies (12 atoms, 36 k-points, with a search for the band edges): 4.2 min on 16 vCPUs (AMD EPYC).", "Together these used 83 vCPU-minutes.", "Of these, the runs added for a study of the band edges with spin–orbit coupling used 73 vCPU-minutes."]}}